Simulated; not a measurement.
{"formula": "RbCu2OsCl8", "space_group": "P-1", "property": "magnetic ordering temperature, exchange couplings and magnons", "method": {"name": "r²SCAN linear response, with a classical Monte Carlo", "program": "The DFT code and UppASD 6.0.2"}, "notes": ["These values belong to the calculated collinear order, which may well not be the real one, and another order would have others.", "The spins are turned slightly, with all the electrons free to relax, and the energy is mapped on E = −Σ J e·e over pairs of unit vectors, so a positive J favours parallel spins.", "The response leaves out the U with which the crystal was relaxed.", "The model leaves out anisotropy, which can hold a collinear order against a small gain.", "The Curie–Weiss temperature is much rougher than an ordering temperature, and can have the wrong sign where couplings compete.", "A coupling's neighbours are the number of such pairs that an atom of its first site has, on average.", "An element's sites are numbered as they come in the structure.", "The values leave out spin–orbit coupling.", "The remaining notes are on the crystal's structure and ground state.", "The magnetic orders were compared without spin–orbit coupling, which is strong on Os, and can change which is lowest.", "r²SCAN+U+rVV10 can choose the wrong magnetic order, or give one to a crystal that really has none."], "caution": "Some of these results are doubtful; see the notes after them.", "structure": {"cell": {"a": 5.965, "b": 6.589, "c": 7.997, "alpha": 104.58, "beta": 99.2, "gamma": 88.08}, "sites": [["Rb", "1a", 0, 0, 0], ["Cu", "2i", 0.4752, 0.5233, 0.1878], ["Os", "1g", 0, 0.5, 0.5], ["Cl", "2i", 0.0773, 0.518, 0.224], ["Cl", "2i", 0.1776, 0.8183, 0.6204], ["Cl", "2i", 0.3404, 0.3207, 0.5432], ["Cl", "2i", 0.5157, 0.7659, 0.0316]], "relaxed_in": "r²SCAN+U+rVV10 (U = 3 eV on Cu)", "starting_structure": "a calculated one from the Alexandria database"}, "values": {"curie_temperature_K": null, "mean_field_temperature_K": null, "curie_weiss_temperature_K": 29, "model_keeps_the_order": false, "magnon_bandwidth_meV": null, "mean_spins_with_what_they_induce_μB": {"Cu": 0.44, "Os": 2.12}, "chief_couplings": [{"pair": "Cu–Cu", "distance_Å": 3.0, "neighbours": 1, "J_meV": 38.7}, {"pair": "Cu–Cu", "distance_Å": 5.04, "neighbours": 1, "J_meV": 2.3}, {"pair": "Cu–Os", "distance_Å": 3.7, "neighbours": 1, "J_meV": 12.8}, {"pair": "Cu–Os", "distance_Å": 4.1, "neighbours": 1, "J_meV": 8.2}, {"pair": "Cu–Os", "distance_Å": 5.74, "neighbours": 1, "J_meV": -1.0}, {"pair": "Cu–Os", "distance_Å": 6.72, "neighbours": 1, "J_meV": -1.8}, {"pair": "Os–Os", "distance_Å": 5.97, "neighbours": 2, "J_meV": -2.1}, {"pair": "Os–Os", "distance_Å": 6.59, "neighbours": 2, "J_meV": -2.6}]}, "ground_state": {"method": "r²SCAN+U+rVV10", "program": "dft", "energy_above_hull_meV_per_atom": 42, "magnetic_order": "ferromagnetic", "kind_of_order_is_decided_in_this_method": false}, "notes_on_the_results": {"notes": ["An oxide or a halide without a gap is often a false metal, whose couplings can be far from the real crystal's.", "In this calculation it is a metal. The moment on Cl2 (0.19 μB) counts as induced, and not as a spin. Induced moments are by Hirshfeld's partitioning.", "All of one atom's couplings add up to: Cu +58.1, Os +25.3 meV. The model fades them out between 12 and 24 Å, and each sum is of the faded ones, though the chief couplings are given whole.", "Cooled in UppASD, the model ends in another collinear order, 2.1 meV per spin below this order. That gain is 8.0% of the cooled state's energy. In that state the Os–Os pairs at 6.59 Å that are parallel in this order have a mean cosine of −1.00, and the Cu–Cu pairs at 7.65 Å that are parallel in this order have a mean cosine of −1.00.", "In a classical Monte Carlo (UppASD) the cooled state orders at 79 K, against 204 K in mean field. Since that state isn't the collinear order that was calculated, neither of its temperatures is given as a value. Pairs with the small moments of Cu carry 95% of the couplings. Such moments change their size as they turn, which the model leaves out, so the temperatures are rough.", "The response is on a k-mesh of 360 points, with a smearing of 0.1 eV.", "A metal's distant couplings converge slowly. In our test on 142 metals of up to 16 atoms, by the force theorem, a k-mesh 1.5 times as fine, with the couplings faded out by 36 Å, changed the mean-field temperature by a median 1%. It changed those stiffnesses and magnon speeds that we would give as values by a median 3%, and one in ten by over 14%, and it reversed the order's stability against small turns in 9 of the metals.", "The remaining notes are on the crystal's structure and ground state.", "The magnetic order is undecided, since the lowest states are too close to rank with confidence.", "The crystal comes out as a metal with its U, which suits insulators: a U favours moments, and an order of charges or orbitals that would open a gap can be missed."]}, "run_times": {"this_property": ["r²SCAN single point (12 atoms, 48 k-points, spin-polarised, light settings): 15 s on 16 vCPUs (Intel Xeon).", "r²SCAN single point with exchange couplings (12 atoms, 360 k-points, spin-polarised): 9.3 min on 16 vCPUs (Intel Xeon).", "UppASD, classical Heisenberg Monte Carlo temperature scan with the model's ground state (3 spins and 861 couplings per cell, supercells of some thousands of spins): 4.0 min on 2 vCPUs (AMD EPYC).", "Together these used 2.7 vCPU-hours."]}}